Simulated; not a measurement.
{"material": "amorphous Sb₅₇Te₂₈Se₁₅", "nominal_atomic_percent": {"Sb": 57.0, "Se": 15.0, "Te": 28.0}, "how_its_cells_were_made": "A learned potential (a NEP) cooled 6 melts of about 100 atoms (starting temperature 1200 K) at 0.7 to 6.3 K/ps, under 0.3 GPa, and another, PET-MAD, annealed them. VASP, in r²SCAN+rVV10 without spin, then relaxed each glass's atoms and volume at 0 K. The melts were cooled under a load, which was chosen to bring six trial glasses near their measured densities. So fast a quench leaves more disorder than a real glass has, and the composition may really crystallise or unmix.", "cells": 6, "density": {"method": "The volume that VASP's r²SCAN+rVV10 gave after the learned potential's quench.", "known_error": "It was about 4% under the measured density in 32 chalcogenide glasses and films.", "g_per_cm3": 5.86}, "thermal_conductivity": {"method": "Calculated by the harmonic theory of Allen and Feldman, in r²SCAN+rVV10 without spin, by our plane-wave PAW DFT code. That relaxed each cell's atoms again at its volume, to 0.003 eV/Å, and found its force constants by perturbation theory, at 300 eV and Γ. They were interpolated to 4×4×4 wavevectors. The long-ranged forces of the Born charges are left out in every cell, where the filled and empty levels at that k-point, which may be a defect's, lie within 0.5 eV, and the levels there are smeared by 0.05 eV. A mode's diffusivity sums its couplings to the others by the heat flux, and we gave that sum's delta function a Gaussian's standard deviation of 0.28 to 0.3 meV, which is four spacings of the lower half of the modes. The modes have Bose–Einstein statistics, and the structure is frozen at every temperature. Anharmonicity, the long free paths of sound waves, any electrons' heat and a film's interfaces are left out.", "known_error": "It usually reads low, and it failed its check on changes. For about 35 chalcogenide glasses and films at room temperature, it gave a median of about 0.75 of the measured value, and 0.6 to 1.15 for eight in ten. Most bulk selenides read about 0.7, as did Ge₂Sb₂Te₅, the best-measured film, while one laboratory's films and two Te-rich glasses mostly read high. It followed the changes among bulk Ge–Ga–Se glasses, but among like tellurides it did worse than assuming none. Other temperatures are unchecked, and many such glasses soften or crystallise below 600 K.", "numerical_tests": "In tests on about ten chalcogenide cells, another k-point moved the value at 300 K by up to 4%, and the recommended 500 eV by about 1% at most. Leaving out the Born charges' forces lowered it by 2 to 6%. VASP's force constants, with our own sum, gave 7% more in one cell. Twice the atoms moved GeSe₂'s by −1 ± 3%.", "cautions": ["Some of these results are doubtful; see the notes after them."], "at_300_k_w_per_m_k": 0.164, "its_standard_error_over_the_cells": 0.005, "by_cell_at_300_k_w_per_m_k": {"1": 0.149, "2": 0.163, "3": 0.172, "4": 0.182, "5": 0.16, "6": 0.158}, "thermal_diffusivity_at_300_k_mm2_per_s": 0.134, "by_temperature_w_per_m_k": {"100 K": 0.153, "150 K": 0.159, "200 K": 0.162, "250 K": 0.163, "300 K": 0.164, "400 K": 0.164, "500 K": 0.165, "600 K": 0.165}, "notes_on_the_results": {"cautions": ["In cells 1, 3, 5 and 6, some interpolated modes away from Γ are imaginary, and are left out.", "In cell 6, halving or doubling the Gaussian changes the value at 300 K by 10%.", "In cell 6, halving or doubling the Gaussian changes the value at 100 K by 11%."]}}, "minimum_thermal_conductivity": {"method": "Cahill and Pohl's formula, for comparison, with the speeds of sound from Voigt's averages of VASP's r²SCAN+rVV10 elastic constants. For those a learned potential proposed how the ions follow a strain.", "known_error": "It reads high. For about 35 chalcogenides, the value at 300 K was a median 1.3 times the measured one, and 1.1 to 2.1 for eight in ten. Such cells' Young's moduli average about 14% under the measured ones, so the speeds are probably a little low.", "longitudinal_and_transverse_speeds_km_per_s": [2.34, 1.29], "at_300_k_w_per_m_k": 0.26, "at_high_temperature_w_per_m_k": 0.27}, "thermodynamics": {"method": "Our harmonic sums over the same r²SCAN+rVV10 modes of our DFT code, at constant volume.", "known_error": "They weren't checked against measurements. They leave out anharmonicity, expansion, the glass transition and the configurational entropy.", "heat_capacity_j_per_g_k": {"100 K": 0.176, "150 K": 0.195, "200 K": 0.202, "250 K": 0.206, "300 K": 0.208, "400 K": 0.21, "500 K": 0.211, "600 K": 0.212}, "vibrational_entropy_at_300_k_j_per_k_and_mole_of_atoms": 48.7, "zero_point_energy_mev_per_atom": 18.2}, "vibrations": {"method": "Our sums over the same harmonic r²SCAN+rVV10 modes and Allen–Feldman diffusivities of our DFT code, with the cells pooled. A participation ratio is 1 where all atoms share a mode's energy equally.", "known_error": "They weren't checked against measurements. In four cells of various glasses, VASP's wavenumbers agreed within about 5 cm⁻¹ (root mean square). So small a cell describes the lowest band poorly, and overstates a localised mode's participation ratio.", "columns": ["per cent of the modes", "their mean diffusivity in mm²/s", "per cent of the conductivity at 300 K", "their mean participation ratio at Γ"], "by_wavenumber_per_cm": {"0 to 20": [3.1, 0.565, 13.5, 0.41], "20 to 40": [11.8, 0.29, 26.0, 0.52], "40 to 60": [16.0, 0.199, 24.2, 0.51], "60 to 80": [15.1, 0.148, 16.9, 0.45], "80 to 100": [10.2, 0.092, 7.0, 0.32], "100 to 120": [5.7, 0.049, 2.1, 0.17], "120 to 140": [9.0, 0.053, 3.5, 0.22], "140 to 160": [14.0, 0.044, 4.5, 0.26], "160 to 180": [9.4, 0.029, 2.0, 0.18], "180 to 200": [3.1, 0.009, 0.2, 0.05], "200 to 220": [2.3, 0.006, 0.1, 0.04], "220 to 240": [0.2, 0.002, 0.0, 0.03]}}, "notes_on_the_results": {"remarks": ["4 of the 6 melts showed Bragg peaks at first, and ended amorphous only when cooled again, faster."]}, "run_times": ["r²SCAN+rVV10 relaxation, perturbation theory and Allen–Feldman sums in our DFT code, 6 runs (99 to 101 atoms): 2,826 to 3,354 s each on 16 vCPUs (AMD EPYC)."]}